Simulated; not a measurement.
{"formula": "Ca2Zr3O8", "space_group": "C2/m", "property": "effective masses", "method": {"name": "r²SCAN without spin–orbit coupling or phonons, as the bare bands' conductivity masses, averaged over each edge's carriers at 300 K", "program": "The DFT code and BoltzTraP2 26.3.1", "known_error": "In our tests against HSE06 with spin–orbit coupling, r²SCAN's mean masses were 8% off for the electrons of 12 semiconductors and 13% off for the holes of nine, which were mostly too light."}, "notes": ["A carrier's mass is the harmonic mean over directions.", "The distance to the next band is the least at one k-point, among the states within 0.1 eV of the edge.", "Coordinates of k are in the reciprocal axes of the conventional cell.", "The remaining notes are on the crystal's structure and ground state.", "The gap in r²SCAN is typically 20 to 30% too narrow, by our tests."], "caution": "Some of these results are doubtful; see the notes after them.", "structure": {"cell": {"a": 11.301, "b": 6.514, "c": 5.422, "beta": 111.2}, "sites": [["Ca", "4i", 0.2799, 0, 0.849], ["Zr", "2a", 0, 0, 0], ["Zr", "4h", 0, 0.2639, 0.5], ["O", "4i", 0.1017, 0, 0.4138], ["O", "4i", 0.3968, 0, 0.5687], ["O", "8j", 0.1109, 0.2185, 0.8974]], "relaxed_in": "r²SCAN", "starting_structure": "a calculated one from the Open Quantum Materials Database"}, "values": {"electron_mass_mₑ": 1.2, "electron_masses_by_direction_mₑ": {"at 8° from c": 0.75, "along b": 1.1, "at 8° from the normal to the bc plane": 3.1}, "electron_density_of_states_mass_mₑ": 1.3, "effective_density_of_conduction_states_at_300_K_per_cm3": 3.7e+19, "conduction_bottom_at": "zone-boundary point k = (0, 0, 0.5)", "distance_to_the_next_conduction_band_eV": 0.37, "hole_mass_mₑ": 2.6, "hole_masses_by_direction_mₑ": {"at 3° from a": 1.7, "along b": 2.7, "at 3° from the normal to the ab plane": 5.6}, "hole_density_of_states_mass_mₑ": 7.2, "effective_density_of_valence_states_at_300_K_per_cm3": 4.9e+20, "valence_top_at": "near k = (0.01, 0.49, 0.49)", "distance_to_the_next_valence_band_eV": 0.06}, "ground_state": {"method": "r²SCAN", "program": "dft", "energy_above_hull_meV_per_atom": 59, "magnetic_order": "none"}, "notes_on_the_results": {"notes": ["HSE06 puts the valence top near k = (0, 0.58, 0), so the holes' masses may differ from these.", "The remaining notes are on the crystal's structure and ground state.", "Learned potentials relaxed some other structures of this formula and put them higher, and DFT didn't calculate them, so one may still be lower."]}, "run_times": {"this_property": ["r²SCAN single point with band energies, 5 runs (13 atoms, 60 k-points): from 4 s (bands at 94 k-points) to 14 s (bands at 320 k-points) on 16 vCPUs, summing to 54 s.", "r²SCAN single point with band energies (13 atoms, 60 k-points, bands at 1 k-point): 7 s on 4 vCPUs (AMD EPYC).", "BoltzTraP2, band interpolation and Boltzmann transport (13 atoms, 7 bands, 623 irreducible k-points): 10 s on 4 vCPUs (AMD EPYC).", "Together these used 16 vCPU-minutes."]}}